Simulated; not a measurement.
{"formula": "ZrGeSb", "space_group": "P4/nmm", "property": "surface energy and work function", "of": {"face": "(1 0 1)", "termination": "Sb, with Ge at 0.39 Å beneath it as cut"}, "method": {"name": "r²SCAN on a slab", "program": "dft", "known_error": "In our r²SCAN tests, work functions were 0.2 eV too low on average and up to 0.7 (37 faces of 16 crystals), and five elements' mean surface energies within 21% of measurement; compounds' are untested."}, "notes": ["The surface stress is rough: in our test on one face of a metal, it went from 0.8 to 1.9 N/m with the mesh and the thickness.", "The cut breaks 11.0 Zr–Sb (2.96 Å), 5.5 Ge–Ge (2.70 Å) and 5.5 Zr–Ge (2.89 Å) bonds per nm², for the two new faces together.", "The slab is bare and stoichiometric. A learned potential (PET-OMat) chose its cut and starting positions, from which r²SCAN relaxed it. A reconstruction may have been missed, and no other thickness was tried.", "The values leave out spin–orbit coupling."], "structure": {"origin_choice": 2, "cell": {"a": 3.822, "c": 8.7}, "sites": [["Zr", "2c", 0.25, 0.25, 0.2494], ["Ge", "2a", 0.75, 0.25, 0], ["Sb", "2c", 0.25, 0.25, 0.6107]], "relaxed_in": "r²SCAN", "starting_structure": "a calculated one from the Materials Project", "slab": {"atoms": 24, "thickness_A": 14.0, "surface_cell": {"a": 3.82, "b": 9.5, "gamma": 90.0}}}, "values": {"surface_energy_J_per_m2": 1.18, "work_function_eV": 4.62, "tensile_surface_stress_averaged_over_directions_N_per_m": 1.2, "outer_atoms_move_out_from_slab_middle_A": {"Sb": -0.06}}, "ground_state": {"method": "r²SCAN", "program": "dft", "energy_above_hull_meV_per_atom": 2, "magnetic_order": "none"}, "run_times": {"this_property": ["The learned potential PET-OMat, first guess at the structure, which DFT may not use (6 atoms): 11 s on 4 vCPUs (AMD EPYC).", "The learned potential PET-OMat, screening and relaxations of candidate slabs, 3 runs (at most 112 atoms): from 27 s (1 face) to 2.3 min (12 faces) on 16 vCPUs, summing to 3.4 min.", "r²SCAN relaxation in a fixed cell, 4 runs (cell with vacuum): from 10 s (12 atoms, 100 k-points, 5 steps) to 2.7 min (48 atoms, 30 k-points, 6 steps) on 16 vCPUs (AMD EPYC), summing to 4.2 min.", "r²SCAN single point, 4 runs: from 18 s (6 atoms, 1,800 k-points) to 53 s (6 atoms, 1,710 k-points) on 4 vCPUs (AMD EPYC), summing to 2.2 min.", "r²SCAN single point, 4 runs: from 21 s (12 atoms, 1,020 k-points) to 2.0 min (48 atoms, 60 k-points, cell with vacuum) on 16 vCPUs (AMD EPYC), summing to 3.6 min.", "Together these used 3.1 vCPU-hours.", "These runs were for 4 cuts of its faces together."]}}